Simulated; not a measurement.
{"formula": "LaIrCuGa2", "space_group": "P4/nmm", "property": "orbital make-up of the electronic states", "method": {"name": "r²SCAN, with Löwdin's projections of the states", "program": "our DFT code", "known_error": "In our tests on 61 crystals, our DFT code and VASP agreed within 0.05 eV on a centre and 1 point on a share nine times in ten, but another choice of orbitals often changes a share by 10 to 60% of itself, and typically moves a centre by 0.1 eV, or by 0.3 for an early metal's d and 0.7 for a metal's p."}, "notes": ["Our DFT code projects the states on free atoms' orbitals, made orthogonal by Löwdin's method, and our own script averages over energy, so counts and shares are approximate.", "A shell's centre is the mean energy of the middle 80% of its filled states, over all its element's atoms, and its marks are the means around their 10% and 90% points. Its count includes its share of the bonds, so a formally empty shell has one too.", "Energies are from the Fermi level, and states are counted down to −12 eV, or −17 for La 5d, Ga 4s and Ga 4p. A shell may have gaps between its marks, so its centre is a mean and needn't be a level. Weight in a distant band can pull a mark far out, and the centre too.", "Densities of states are of both spins, and are converged to about 5%, except beside narrow peaks and in dips. Those at the Fermi level are averaged over about 0.1 eV, so beside a steep edge they take in its tail.", "The rest of the states lies in shells that aren't named, such as most elements' outer s, or in no orbital, as between the atoms. Most metals' empty p shells aren't projected on, so their neighbours' counts and shares take in part of that weight.", "The d shell of La is wide enough to take in part of the neighbours' states, so its weight in the filled states and at the Fermi level can be too high.", "The f shell of La is empty in the free atom, so its count is mixed in from other states, and its weight in the filled states and at the Fermi level depends much on the projection.", "These states are calculated without spin–orbit coupling, which would split Ir 5d."], "values": {"filled_shells": {"La 5d": {"electrons_per_atom": 2.1, "centre_eV": -2.67, "lower_mark_eV": -7.0, "upper_mark_eV": -0.3}, "La 4f": {"electrons_per_atom": 0.2, "centre_eV": -1.8, "lower_mark_eV": -4.5, "upper_mark_eV": -0.2}, "Ir 5d": {"electrons_per_atom": 8.0, "centre_eV": -2.66, "lower_mark_eV": -4.8, "upper_mark_eV": -1.2}, "Cu 3d": {"electrons_per_atom": 9.7, "centre_eV": -3.3, "lower_mark_eV": -4.0, "upper_mark_eV": -2.6}, "Ga 4s": {"electrons_per_atom": 1.2, "centre_eV": -6.59, "lower_mark_eV": -8.7, "upper_mark_eV": -1.9}, "Ga 4p": {"electrons_per_atom": 2.3, "centre_eV": -2.89, "lower_mark_eV": -6.7, "upper_mark_eV": -0.5}}, "states_at_the_fermi_level_per_eV_per_atom": 0.49, "mean_states_per_eV_per_atom_in_ranges_from_the_fermi_level": {"−1.5 to 0 eV": 0.59, "−0.3 to 0 eV": 0.46, "0 to 0.3 eV": 0.47, "0 to 1.5 eV": 0.41}, "shares_at_the_fermi_level_percent": {"Ga 4p": 39, "La 5d": 28, "Ir 5d": 11, "Cu 3d": 5, "Ga 4s": 4, "La 4f": 4, "the rest": 8}, "states_at_the_fermi_level_per_eV_per_atom_of_its_element": {"La 5d": 0.69, "La 4f": 0.087, "Ir 5d": 0.26, "Cu 3d": 0.13, "Ga 4s": 0.054, "Ga 4p": 0.48}}, "structure": {"origin_choice": 2, "cell": {"a": 4.288, "c": 10.083}, "sites": [["La", "2c", 0.25, 0.25, 0.2438], ["Ir", "2a", 0.75, 0.25, 0], ["Cu", "2c", 0.25, 0.25, 0.6269], ["Ga", "2b", 0.75, 0.25, 0.5], ["Ga", "2c", 0.25, 0.25, 0.8736]], "relaxed_in": "r²SCAN", "starting_structure": "a calculated one from the Open Quantum Materials Database"}, "ground_state": {"method": "r²SCAN", "program": "our DFT code", "energy_above_hull_meV_per_atom": 13, "magnetic_order": "none"}, "notes_on_the_results": {"notes": ["Within 1.5 eV of the Fermi level the density of states, per eV and atom and averaged over about 0.1 eV, is highest (0.76) at −1.35 eV. Within 1.5 eV of the Fermi level it is lowest (0.34) at +1.15 eV."]}, "run_times": {"this_property": ["Our DFT code, r²SCAN single point with density of states (10 atoms, 256 k-points, 1,575-point k-mesh for the density of states): 19 s on 16 vCPUs (AMD EPYC)."]}}